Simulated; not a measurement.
{"formula": "Sr2ZnS3", "space_group": "Pnma", "property": "point defect", "of": {"defect": "Pm on Sr's site", "site": ["Sr", "4c", 0.0804, 0.25, 0.2149]}, "method": {"name": "r²SCAN supercell at one k-point, searched from several starting structures in PBEsol, corrected for its size, and set against HSE06's band edges, with the 4f electrons of Pm held in the core, as many as Pm³⁺ has", "program": "VASP 6.6.1, with our DFT code for the band edges and the permittivity, and pydefect 0.10.1 for the correction", "known_error": "This sort of defect wasn't checked systematically, but donors' levels deeper than 0.1 eV were 0.4 eV from measured ones on average, and anion vacancies' 0.6 eV; any level at which the 4f shell of Pm gains or loses an electron is missing, and so is any charge that needs one; formation energies were 0.5 eV off for Schottky and Frenkel pairs, nearly all in halides, and a like calculation of neutral oxygen vacancies was 0.8 eV off."}, "notes": ["Charges from +1 to −1 were calculated, in a supercell of 96 atoms whose images lie 11.8 Å apart. There, at one mean-value k-point, away from Γ, VASP relaxed eleven defect structures with PBEsol, and then, with r²SCAN, the best at each charge that the defect held. A relaxation stops, often at its first step in the second functional, once it is predicted to gain under 4 meV more in the first or 8 meV in the second, and that gain is counted. One that runs out of steps may have up to 50 meV left. The size correction (after Kumagai and Oba) uses a static permittivity of 11.5 to 12.2 by axis. Of two sites it is on the one that is lowest at a charge of +1, by 0.23 eV in PBEsol. Its other charges were started only there, and on another site its levels may differ.", "The remaining notes are on the crystal's structure and ground state.", "The gap in r²SCAN is typically 20 to 30% too narrow, by our tests."], "caution": "Some of these results are doubtful; see the notes after them.", "values": {"host_band_gap_eV": 3.38, "stable_charges": [1, 0], "further_charges_may_be_stable": true, "transition_levels": [{"charges": "+1/0", "above_valence_band_eV": null, "below_conduction_band_eV": null}], "formation_energy_with_fermi_level_at_valence_band_top_eV": {"+1": -2.1, "0": null}, "formation_energy_with_fermi_level_in_mid_gap_eV": -0.42, "growth_for_these_energies": {"favours_the_defect": "most", "chemical_potentials_from_elements_at_0_K_eV": {"Pm": -3.05, "Sr": -2.97}, "in_equilibrium_with": ["the phases into which the crystal would decompose, in its place", "solid SrS from the Materials Project", "solid ZnS from the Materials Project", "solid Pm₂S₃ (structure by analogy)", "solid Sr₄Zn₅₁ from the Materials Project"]}, "unpaired_electrons_outside_4f_shells": {"+1": 0, "0": 1}}, "structure": {"cell": {"a": 8.481, "b": 4.072, "c": 16.438}, "sites": [["Sr", "4c", 0.0804, 0.25, 0.2149], ["Sr", "4c", 0.2424, 0.25, 0.9579], ["Zn", "4c", 0.128, 0.25, 0.6338], ["S", "4c", 0.0061, 0.25, 0.4006], ["S", "4c", 0.1812, 0.25, 0.7737], ["S", "4c", 0.3737, 0.25, 0.5719]], "relaxed_in": "r²SCAN", "starting_structure": "a calculated one from the Materials Project"}, "ground_state": {"method": "r²SCAN", "program": "our DFT code", "energy_above_hull_meV_per_atom": 36, "magnetic_order": "none"}, "notes_on_the_results": {"notes": ["Aligned by the mean electrostatic potential, HSE06's valence-band top lies 0.43 eV below r²SCAN's, and its conduction-band bottom 0.16 eV above r²SCAN's, whose gap is 2.79 eV with the supercell's settings. Unless it is said below, a deep level stays put while those edges move, so its depth changes by that edge's shift.", "It isn't known whether the defect can turn negative.", "At a charge of +1, it has 7 S at 2.91 to 3.01 Å and 4 Zn at 3.47 to 3.68 Å, where Sr had 7 S at 3.02 to 3.13 Å and 4 Zn at 3.47 to 3.67 Å. At a charge of 0 the defect has the localised electron. 48% of its orbital is on one Pm. The Pm's 7 bonds to S, of 2.91 to 3.01 Å, change by between −0.03 and +0.04 Å.", "These energies put the crystal 36 meV per atom above its competing phases of other formulas, so it is taken as level with them, which narrows the chemical potentials' range or fixes them.", "The following capture's numbers are only for information, and aren't settled, since the energy of one of its two charges isn't. At a charge of 0 the defect can capture a hole from the valence-band top, which frees 2.98 eV. The atoms then move, by 1.4 amu^½ Å in mass-weighted distance, and give 0.25 eV to phonons, so the emission peaks at 2.73 eV. Of that relaxation, 0.15 eV is the correction for the cell's size, mostly for the ions' polarisation beyond it. The motion and its forces are only those within the cell. By the forces that set off that motion, the phonons' mean energy is 28 meV, and so the Huang–Rhys factor is 8.8. That makes the band 0.20 eV wide at half its height in the cold, and 0.28 eV at 300 K. The two states' parabolas cross 7.6 eV up, which is the classical barrier to capture without light. Any error in HSE06's gap passes into these energies.", "The 4f electrons of Pm are held in the core, so any band edge, level or trapping that they would bring is left out. At a charge of −1 the extra electrons spread widely from each of the search's usual starting structures that settled in PBEsol, whose conduction band lies too low. So four distorted starting structures were relaxed again at a k-point where that band lies 0.47 eV higher. None gave a settled structure with those electrons localised in the gap. A DX centre isn't ruled out.", "At a charge of 0 the electron is loosely trapped. In our tests such ones came out up to 1.1 eV deeper than in HSE06, so that charge's energy and levels aren't settled.", "These numbers aren't settled, and are only for information. With the Fermi level at the valence-band top, the formation energy came out at 0.88 eV at a charge of 0. A localised carrier's energy is from an orbital of the distorted cell without it, and moves with its band edge from r²SCAN to HSE06. Counted from the valence-band top, the runs put the level (+1/0) at 2.98 eV.", "With the Fermi level less than 2.10 eV above the valence-band top its energy is below zero, so it would form until it had pushed the Fermi level back.", "Only the nearest neighbours are listed, so longer bonds may be left out. HSE06 often makes so wide a gap too narrow, by a few tenths of an eV or, in the widest, by over 2 eV, so levels may lie further from one edge or both than is given, and one just inside the true gap may be missed. The edges' error also passes into the formation energies of charged states, and of those with a shallow or localised carrier."]}, "run_times": {"this_property": ["Our DFT code, r²SCAN single point (24 atoms, 16 k-points): 11 s on 4 vCPUs (AMD EPYC 9R45).", "Our DFT code, HSE06 single point (24 atoms, 24 k-points): 1.8 min on 32 vCPUs (AMD EPYC).", "Our DFT code, r²SCAN single point with band energies (24 atoms, 32 k-points, bands at 4 k-points): 33 s on 4 vCPUs (AMD EPYC).", "Our DFT code, r²SCAN DFPT Γ-point phonons, permittivity and Born charges with their ground state (24 atoms, 30 k-points, further k-points of its own for the field's response): 2.3 min on 16 vCPUs (AMD EPYC).", "pydefect, finite-size charge corrections, 17 runs: 2 to 5 s each on 4 vCPUs (Intel Xeon), summing to 50 s.", "Its runs, timed or not, include those on the perfect crystal, and any on an element, but not those behind its hull of competing phases."]}}